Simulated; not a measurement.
{"formula": "ZnC4O4·2H2O", "space_group": "C2/c", "property": "Seebeck coefficient against doping and temperature", "of": {"carriers": "electrons"}, "method": {"name": "Boltzmann equation at a constant relaxation time, on r²SCAN's bands with spin–orbit coupling", "program": "The DFT code and BoltzTraP2 26.3.1", "known_error": "In our only tests with gaps over 1 eV in r²SCAN, on three oxides and TiCoSb, whose gaps reach 2.2 eV, it fell short of all 14 measured coefficients, typically by a third."}, "notes": ["BoltzTraP2 interpolated the bands from 123 k-points that symmetry leaves distinct, and misses further points near the edges by about 2 meV.", "Each mass is that of one parabolic band with as many electrons and the same conductivity or Seebeck coefficient.", "The values without an axis are for grains of all orientations side by side. In so low a symmetry the axes are the conductivity's principal ones, which are found anew at each doping and temperature.", "While one sign of carrier conducts, the coefficient depends on how the relaxation time changes with energy, and not on its length. The second set of values has scattering in proportion to the density of states, which in doped crystals missed measurements by more, nearly always falling short, and sometimes had the wrong sign.", "Doping only moves the Fermi level in the static crystal's bands, which is crude at 10²¹ per cm³. Phonon drag and polarons are left out, and whether the crystal can be so doped or so heated isn't calculated.", "The remaining notes are on the crystal's structure and ground state.", "The gap in r²SCAN is typically 20 to 30% too narrow, by our tests."], "caution": "Some of these results are doubtful; see the notes after them.", "values": {"net_doping_per_cm3": [1e+18, 1e+19, 1e+20, 1e+21], "seebeck_coefficient_microvolt_per_K": {"300 K": [-790, -591, -393, -196], "600 K": [-832, -634, -436, -236], "900 K": [-849, -651, -452, -252]}, "seebeck_coefficient_with_scattering_by_density_of_states_microvolt_per_K": {"300 K": [-782, -584, -387, -202], "600 K": [-871, -673, -475, -279], "900 K": [-907, -709, -511, -312]}, "seebeck_coefficient_by_axis_microvolt_per_K": {"best conducting": {"300 K": [-778, -580, -382, -188], "600 K": [-850, -652, -454, -254], "900 K": [-866, -667, -469, -268]}, "second": {"300 K": [-801, -602, -404, -202], "600 K": [-808, -609, -410, -208], "900 K": [-822, -624, -425, -223]}, "third": {"300 K": [-797, -599, -400, -203], "600 K": [-836, -638, -439, -238], "900 K": [-849, -651, -452, -251]}}, "conductivity_over_relaxation_time_1e18_per_ohm_m_s": {"300 K": [0.0028, 0.028, 0.27, 2.5], "600 K": [0.002, 0.02, 0.2, 1.9], "900 K": [0.0017, 0.017, 0.17, 1.6]}, "conductivity_over_relaxation_time_by_axis_1e18_per_ohm_m_s": {"best conducting": {"300 K": [0.004, 0.04, 0.39, 3.5], "600 K": [0.003, 0.03, 0.3, 3.0], "900 K": [0.0028, 0.028, 0.28, 2.7]}, "second": {"300 K": [0.0033, 0.033, 0.33, 3.1], "600 K": [0.0023, 0.023, 0.23, 2.1], "900 K": [0.0017, 0.017, 0.17, 1.6]}, "third": {"300 K": [0.001, 0.01, 0.1, 0.94], "600 K": [0.00078, 0.0078, 0.077, 0.74], "900 K": [0.00065, 0.0065, 0.065, 0.63]}}, "fermi_level_above_the_conduction_band_bottom_eV": {"300 K": [-0.19, -0.13, -0.07, 0.0], "600 K": [-0.42, -0.3, -0.18, -0.05], "900 K": [-0.66, -0.48, -0.3, -0.11]}, "conductivity_mass_in_electron_masses": {"300 K": [10, 10, 10, 11], "600 K": [14, 14, 14, 15], "900 K": [17, 17, 17, 17]}, "seebeck_mass_in_electron_masses": {"300 K": [9.9, 9.9, 9.8, 9.3], "600 K": [6.9, 6.9, 6.9, 6.5], "900 K": [5.2, 5.2, 5.2, 4.9]}, "highest_power_factor_over_relaxation_time_1e10_W_per_m_K2_s": {"300 K": 9.7, "600 K": 11, "900 K": 10}, "doping_at_that_power_factor_per_cm3": {"300 K": 1e+21, "600 K": 1e+21, "900 K": 1e+21}, "seebeck_coefficient_at_that_power_factor_microvolt_per_K": {"300 K": -196, "600 K": -236, "900 K": -252}, "gap_of_these_bands_eV": 4.21}, "structure": {"cell": {"a": 13.133, "b": 7.17, "c": 7.753, "beta": 123.65}, "sites": [["Zn", "4c", 0.25, 0.25, 0], ["H", "8f", 0.0268, 0.1862, 0.941], ["H", "8f", 0.1388, 0.0782, 0.1329], ["C", "8f", 0.0417, 0.3716, 0.3401], ["C", "8f", 0.1397, 0.3817, 0.5564], ["O", "8f", 0.1068, 0.1293, 0.9952], ["O", "8f", 0.1257, 0.2876, 0.6797], ["O", "8f", 0.2301, 0.4824, 0.6057]], "relaxed_in": "r²SCAN", "starting_structure": "a measured one from the Crystallography Open Database"}, "ground_state": {"method": "r²SCAN", "program": "dft", "energy_above_hull_meV_per_atom": 222, "magnetic_order": "none"}, "notes_on_the_results": {"notes": ["The electrons are so heavy that they may hop rather than move in bands, which the calculation assumes.", "The bands have a gap of 4.21 eV, against a gap of 4.21 eV without spin–orbit coupling.", "Within 0.3 eV of their bottom, the conduction bands have minima at the zone-boundary point k = (1, 0, 0) (one valley) and at a point near k = (0.36, 0, 0.2) (2 valleys, 0.30 eV higher). Here k is in the reciprocal axes of the conventional cell. Valleys with a barrier of under 15 meV between them count as one.", "The highest power factor is sought among the dopings of 10¹⁷ to 10²¹ per cm³ that give the coefficient the carriers' own sign, and leave the Fermi level within 0.5 eV of the gap. At 300, 600 and 900 K it is still rising at one of those limits."]}, "run_times": {"this_property": ["r²SCAN+SOC single point with band energies, 2 runs (30 atoms, 36 k-points): 12 s (bands at 40 k-points) and 25 s (bands at 123 k-points) on 16 vCPUs (AMD EPYC).", "BoltzTraP2, band interpolation and Boltzmann transport (30 atoms, 16 bands, 123 irreducible k-points): 6 s on 4 vCPUs (Intel Xeon).", "BoltzTraP2, band interpolation and search for valleys (30 atoms, 16 bands, 123 irreducible k-points): 2 s on 4 vCPUs (Intel Xeon).", "Together these used 10 vCPU-minutes."]}}